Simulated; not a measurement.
{"compound": "In(C13H25N2)(C4H9)2", "formula": "C21H43InN2", "g_per_mol": 438.4, "ligands_with_charges_guessed_from_their_bond_lengths": {"C13H25N2": "CC(=CC(C)=NC(C)(C)C)[N-]C(C)(C)C, bound by 2 N in the start", "C4H9": "[CH2-]C(C)C, bound by 1 C in the start"}, "crystal": "This packing is hypothetical. The start is the measured structure of Al(C13H25N2)(C4H9)2 (at 298 K, Li et al., 2013, doi:10.1039/c3dt50372k; COD 7022949), with its Al replaced by In. A real crystal of the compound, if there is one, may pack or join in another way, which would probably make it less volatile. As it's used here, it's in P2_1/c and is made of molecules, with 4 C21H43InN2 in a primitive cell.", "method": "Plane-wave PAW DFT in VASP 6.6.1, at 520 eV, without spin–orbit coupling. rev-vdW-DF2 relaxed the crystal, with its cell and in its starting symmetry unless a mode at Γ proved clearly unstable, and the free molecule. r²SCAN-D4, r²SCAN+rVV10 and, in all but the dearest crystals, PBE0-D4 are single points on those structures. The compound is taken to stay this crystal and to evaporate whole: melting, other crystal forms, the loss of a ligand and decomposition weren't calculated, so a value doesn't show that it can be sublimed. Each molecule is in a cube that keeps it over 9 Å from its images, with a dipole correction. The crystal's k-mesh is 2×2×1 for its energies, in a primitive cell of 9.2×9.9×25.1 Å, and repeats over at least 10.5 Å for its relaxation. PBE0's exact exchange is cut off at 7 Å in both phases. No larger or smaller molecule was tried in the vapour. Its vibrations weren't calculated, so it has no vapour pressure, and the crystal's stability is untested.", "known_errors": ["In a check against measurements, rev-vdW-DF2 met our marks for enthalpies and temperatures, but missed our mark for changes between like compounds. They're mostly halides, carbonyls, cyclopentadienyls and β-diketonates, with no amide or alkoxide. Some vibrations, single points and gases' shapes were redone after its first scores.", "On 69 measured crystals the enthalpy's mean error was 13% in rev-vdW-DF2, 13% in r²SCAN-D4, 19% in r²SCAN+rVV10 and 11% in PBE0-D4, with biases of +8%, +3%, +17% and +3%. Part of that is the measurements', as two of one compound differ by 13% on average, in the 39 that have several. In rev-vdW-DF2 the change between 92 like pairs was off by 14 kJ/mol (81% of its mean size), with the right sign in 40 of the 53 changes of 10 kJ/mol or more.", "On 29, the kelvins at which a measured pressure is reached were off by 8%, 12%, 8% and 12%, in that order of methods, and the pressures by a mean 1.0, 1.6, 1.0 and 1.7 powers of ten. For the 16 metal-organics, hypothetical packings included, log10 of the calculated pressure over the measured one averaged +1.2, +1.9, +0.1 and +2.4, and 9 M(acac)3's entropies of sublimation were 12 to 20% too high, which r²SCAN+rVV10's high enthalpies offset.", "Hypothetical packings were off by 24% in 25 enthalpies and 15% in 6 temperatures, in rev-vdW-DF2. The worst temperature, ZrBr4's, was off by -44%.", "A second DFT program, our DFT code, repeated 44 early crystals' static energies on the same structures. It differed by a mean 1.5% in r²SCAN+rVV10, but was always lower in rev-vdW-DF2: by 4 to 7% for compounds with carbon, and by up to 18% for halides.", "In small crystals, 680 eV (six tested) or finer grids (five) moved the static energies by 0.6% at most. Another 3 Å on the least vacuum and the mesh's least repeat (eleven) moved them by up to 0.3%, or 2% in SbI3. A larger cell for the vibrations moved six crystals' entropies by up to 1.6%, and their lowest optical modes by up to 7%, but in 39 whose first cell had forces of over 0.04 eV/Å it moved the entropy by up to 6%, and in 17 of those a low mode by 10 to 58%. ", "For a random 30 early molecules of over 35 atoms, a longer search of the gas's shapes, from another seed, gained at most 0.6 kJ/mol (0.3% of the static energy). "], "spin": {"net_unpaired_electrons": "0", "about": "No other spin of the crystal's own molecule was calculated."}, "sublimation": [{"change": "In(C13H25N2)(C4H9)2, crystal → In(C13H25N2)(C4H9)2, gas", "static_energy_kJ_per_mol": {"rev-vdW-DF2": 136.3, "r²SCAN-D4": 118.9, "r²SCAN+rVV10": 139.4, "PBE0-D4": 110.6, "range": "28.8 kJ/mol, 23% of their mean size"}, "enthalpy_at_298_K_kJ_per_mol_guessed_as_2RT_less": {"rev-vdW-DF2": 131.4, "r²SCAN-D4": 113.9, "r²SCAN+rVV10": 134.5, "PBE0-D4": 105.7, "range": "28.8 kJ/mol, 24% of their mean size"}}], "parts_of_the_first_static_energy_kJ_per_mol": {"parting_the_rigid_molecules_in_rev-vdW-DF2": 141.4, "their_relaxing_in_the_gas_in_rev-vdW-DF2": -5.1, "the_D4_term_of_r²SCAN-D4": 85.3, "the_D4_term_of_PBE0-D4": 132.9}, "in_rev-vdW-DF2": {"mean_bonds_Å": {"relaxed_crystal": {"In–N": 2.235, "In–C": 2.207}, "gas": {"In–N": 2.238, "In–C": 2.208}}, "crystal": {"density_g_per_cm3": 1.309, "short_contacts_between_molecules_Å": {"C···H": 2.68, "H···H": 2.21, "C···C": 3.52}, "space_group": "P2_1/c", "hall_symbol": "-P 2ybc", "cell_Å_and_degrees": [9.865, 25.104, 9.213, 90.0, 102.88, 90.0], "fractional_sites": "In 0.7170 0.3467 0.8154; N 0.6148 0.3853 0.9813; N 0.8369 0.4194 0.7793; C 0.7398 0.4682 0.9621; C 0.6540 0.4344 0.0271; C 0.8167 0.4641 0.8493; C 0.6067 0.4617 0.1551; C 0.8795 0.5174 0.8197; C 0.3083 0.3633 0.4702; C 0.4762 0.4364 0.5704; C 0.9661 0.3498 0.1676; C 0.1070 0.2728 0.1088; C 0.5926 0.3290 0.1994; C 0.3832 0.3815 0.0548; C 0.4724 0.3034 0.9445; C 0.8494 0.4410 0.5164; C 0.9434 0.3565 0.6336; C 0.0712 0.4386 0.7218; C 0.4305 0.3796 0.5967; C 0.9991 0.3154 0.0425; C 0.5183 0.3517 0.0469; C 0.9237 0.4158 0.6654; C 0.5495 0.3390 0.6134; C 0.8681 0.2900 0.9452; H 0.7482 0.5079 0.0116; H 0.5972 0.4342 0.2444; H 0.5050 0.4813 0.1170; H 0.6819 0.4927 0.2035; H 0.8808 0.5234 0.7022; H 0.9875 0.5215 0.8844; H 0.8192 0.5501 0.8533; H 0.2217 0.3922 0.4561; H 0.2674 0.3237 0.4903; H 0.3416 0.3614 0.3636; H 0.3888 0.4646 0.5601; H 0.5128 0.4387 0.4656; H 0.5611 0.4504 0.6613; H 0.9177 0.3254 0.2423; H 0.8942 0.3826 0.1242; H 0.0618 0.3673 0.2357; H 0.0647 0.2461 0.1829; H 0.2031 0.2907 0.1758; H 0.1349 0.2482 0.0207; H 0.6773 0.3021 0.1861; H 0.5185 0.3058 0.2480; H 0.6383 0.3600 0.2797; H 0.3945 0.4085 0.1503; H 0.3016 0.3525 0.0628; H 0.3471 0.4048 0.9521; H 0.4132 0.3156 0.8338; H 0.4046 0.2778 0.9947; H 0.5614 0.2786 0.9318; H 0.8319 0.4840 0.5234; H 0.7475 0.4218 0.4770; H 0.9112 0.4343 0.4318; H 0.9980 0.3356 0.7348; H 0.0063 0.3525 0.5494; H 0.8436 0.3362 0.5885; H 0.1140 0.4245 0.8361; H 0.0754 0.4822 0.7216; H 0.1395 0.4241 0.6506; H 0.3920 0.3804 0.7010; H 0.0472 0.3419 0.9716; H 0.5959 0.3412 0.5149; H 0.5079 0.2982 0.6145; H 0.8137 0.2663 0.0163; H 0.8974 0.2616 0.8657"}, "gas": {"In(C13H25N2)(C4H9)2": {"search": "The learned potential OrbMol-v2 relaxed 40 shaken starts, with any groups turned, and no other isomer tried. DFT relaxed the shape that it has in the crystal's start, and the potential's lowest. They ended within 0.3 kJ/mol.", "ligand_atoms_at_bonding_distance": "In has 2 C and 2 N", "dipole_D": 1.42, "structure_Å": "In -0.678 -0.198 0.382; N -0.258 1.126 -1.373; N 1.462 -0.774 0.696; C 2.133 0.624 -1.200; C 1.004 1.267 -1.774; C 2.380 -0.277 -0.130; C 1.395 2.128 -2.970; C 3.866 -0.590 0.009; C -2.333 -3.378 -2.461; C 0.023 -2.515 -2.261; C 0.775 2.749 1.812; C -0.429 2.570 4.015; C -1.364 3.357 -1.551; C -1.530 1.710 -3.500; C -2.714 1.297 -1.381; C 2.064 -3.153 1.157; C 0.491 -1.947 2.631; C 2.870 -1.319 2.746; C -1.450 -2.230 -1.951; C 0.017 1.811 2.757; C -1.411 1.873 -1.967; C 1.759 -1.772 1.771; C -1.688 -1.973 -0.457; C -1.177 1.136 2.068; H 3.052 0.893 -1.717; H 0.817 3.053 -3.051; H 1.253 1.562 -3.904; H 2.456 2.399 -2.904; H 4.071 -1.624 0.301; H 4.319 0.067 0.769; H 4.379 -0.400 -0.941; H -2.193 -3.548 -3.542; H -3.400 -3.170 -2.283; H -2.083 -4.316 -1.936; H 0.173 -2.697 -3.338; H 0.362 -3.418 -1.723; H 0.677 -1.681 -1.965; H 0.111 3.556 1.457; H 1.165 2.220 0.929; H 1.628 3.224 2.326; H -1.135 3.375 3.747; H 0.427 3.032 4.535; H -0.940 1.901 4.724; H -1.414 3.439 -0.455; H -2.226 3.895 -1.976; H -0.450 3.869 -1.880; H -0.843 2.347 -4.067; H -2.552 1.974 -3.813; H -1.350 0.662 -3.785; H -2.853 0.242 -1.661; H -3.571 1.865 -1.773; H -2.744 1.386 -0.284; H 2.931 -3.144 0.484; H 1.196 -3.502 0.577; H 2.261 -3.885 1.957; H 0.217 -1.013 3.144; H 0.678 -2.711 3.401; H -0.364 -2.295 2.033; H 2.738 -0.256 3.004; H 3.884 -1.458 2.357; H 2.795 -1.903 3.676; H -1.733 -1.322 -2.519; H 0.731 1.029 3.082; H -1.356 -2.858 0.118; H -2.769 -1.866 -0.257; H -1.865 1.916 1.694; H -1.753 0.544 2.802"}}}, "run_times": ["r²SCAN single point on a molecule, to choose its spin, in VASP (67 atoms): 37 s on 32 vCPUs (AMD EPYC).", "rev-vdW-DF2 relaxation of a crystal and its cell in VASP (268 atoms): 4,748 s on 32 vCPUs (Intel Xeon).", "single points on a crystal, up to r²SCAN+rVV10, in VASP (268 atoms): 991 s on 32 vCPUs (Intel Xeon).", "single points on a crystal, up to PBE0, in VASP (268 atoms): 5,732 s on 32 vCPUs (AMD EPYC).", "rev-vdW-DF2 single point on a molecule in its crystal's shape, in VASP (67 atoms): 104 s on 32 vCPUs (AMD EPYC).", "a search of a molecule's shapes, with the learned potential OrbMol-v2 (67 atoms): 348 s on 8 vCPUs (AMD EPYC).", "rev-vdW-DF2 relaxation of a molecule in VASP, 2 runs (67 atoms): 268 to 568 s each on 32 vCPUs (AMD EPYC).", "single points on a molecule, up to r²SCAN+rVV10, in VASP (67 atoms): 405 s on 32 vCPUs (AMD EPYC).", "single points on a molecule, up to PBE0, in VASP (67 atoms): 818 s on 32 vCPUs (AMD EPYC)."]}